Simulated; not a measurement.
{"formula": "MnV2SbO8", "space_group": "Cmmm", "property": "band gap and magnetic moments under pressure", "method": {"name": "r²SCAN+U (U = 1.7 eV on Mn and 1 eV on V), from cells of slightly less and more volume with the shape and atoms relaxed, at 0 K", "program": "dft", "known_error": "In our tests of r²SCAN on nine mostly stiff crystals without moments, the gap's dE/d ln V was on average 1.0 eV from the measured one and its dE/dP 7 meV per GPa, though a soft crystal's error per GPa can be many times that, and those tests say nothing of a magnet's slopes."}, "notes": ["The slopes leave out spin–orbit coupling, which can change them.", "The remaining notes are on the crystal's structure and ground state.", "In our tests on oxides, the gap in r²SCAN with a U missed measured ones by 0.5 eV on average, and was about as often too wide as too narrow.", "r²SCAN+U can choose the wrong magnetic order, or give one to a crystal that really has none."], "caution": "Some of these results are doubtful; see the notes after them.", "structure": {"cell": {"a": 6.335, "b": 6.369, "c": 6.142}, "sites": [["Mn", "2a", 0, 0, 0], ["V", "4l", 0, 0.5, 0.2427], ["Sb", "2d", 0, 0, 0.5], ["O", "4g", 0.3055, 0, 0], ["O", "4h", 0.3073, 0, 0.5], ["O", "8n", 0, 0.205, 0.2558]], "relaxed_in": "r²SCAN+U (U = 1.7 eV on Mn and 1 eV on V)", "starting_structure": "a calculated one from the Alexandria database"}, "values": {"gap_slope_with_pressure_meV_per_GPa": 13.1, "gap_slope_with_log_volume_eV": -3.06, "least_direct_gap_slope_with_log_volume_eV": null, "log_moment_slope_with_log_volume": 0.47, "hydrostatic_bulk_modulus_GPa": 233}, "ground_state": {"method": "r²SCAN+U", "program": "dft", "energy_above_hull_meV_per_atom": 22, "band_gap_eV": 0.48, "band_gap_with_spin_orbit_eV": 0.49, "magnetic_order": "ferromagnetic"}, "notes_on_the_results": {"notes": ["With 2% less and more volume (steps of 0.02 in ln V), and the shape and atoms relaxed, in the same magnetic order, the pressure changes by +4.89 and −4.45 GPa, which is a bulk modulus of 233 GPa. Each 1% of volume changes a by 0.38%, b by 0.34% and c by 0.27%.", "The r²SCAN+U gap changes by +57 meV when squeezed and by −65 meV when stretched, so dE/d ln V is −3.06 eV and dE/dP is 13.1 meV per GPa.", "The least direct gap changes by −35 meV when squeezed and by +13 meV when stretched. Those make no single slope. The squeezed side alone gives a dE/d ln V of 1.73 eV and the stretched side 0.64, and neither counts as a result.", "The integral of the spin density's size, which is 0.56 μB per atom, changes by −0.88% when squeezed and by +1.00% when stretched, so d ln m/d ln V is 0.47. The net moment doesn't change.", "The remaining notes are on the crystal's structure and ground state.", "The gap depends on the magnetic order: on the k-points of the final runs in r²SCAN+U, an order with opposed spins at +6.7 meV per Mn or V atom has a gap about 0.5 eV wider than the given order's."]}, "run_times": {"this_property": ["r²SCAN+U relaxation in a fixed cell, 6 runs (12 atoms, 300 k-points, spin-polarised): from 13 s to 18 s (both of those: 4 steps) on 16 vCPUs (AMD EPYC), summing to 96 s.", "r²SCAN+U single point with band energies, 3 runs (12 atoms, 300 k-points, bands at 60 k-points, spin-polarised): 12 s each on 16 vCPUs (AMD EPYC), summing to 36 s.", "Together these used 35 vCPU-minutes."]}}